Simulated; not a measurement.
{"formula": "CsPbGaSe3", "space_group": "Cmcm", "property": "orbital make-up of the electronic states", "method": {"name": "r²SCAN+rVV10, with Löwdin's projections of the states", "program": "our DFT code", "known_error": "In our tests on 61 crystals, our DFT code and VASP agreed within 0.05 eV on a centre and 1 point on a share nine times in ten, but another choice of orbitals often changes a share by 10 to 60% of itself, and typically moves a centre by 0.1 eV, or by 0.3 for an early metal's d and 0.7 for a metal's p."}, "notes": ["Our DFT code projects the states on free atoms' orbitals, made orthogonal by Löwdin's method, and our own script averages over energy, so counts and shares are approximate.", "A shell's centre is the mean energy of the middle 80% of its filled states, over all its element's atoms, and its marks are the means around their 10% and 90% points. Its count includes its share of the bonds, so a formally empty shell has one too.", "Energies are from the valence-band top, and states are counted down to −17 eV. A shell may have gaps between its marks, so its centre is a mean and needn't be a level. Weight in a distant band can pull a mark far out, and the centre too.", "The shares of the highest filled and the lowest empty state are means over any states that are degenerate with them. Those within 0.3 eV can differ, since a flatter band nearby can outweigh that state.", "The rest of the states lies in shells that aren't named, such as most elements' outer s, or in no orbital, as between the atoms. Most metals' empty p shells aren't projected on, so their neighbours' counts and shares take in part of that weight.", "The empty d shell of Cs isn't projected on, so the other atoms' shares take in part of that weight.", "These states are calculated without spin–orbit coupling, which would split Cs 5p, Pb 6p and Se 4p."], "caution": "The crystal's structure or ground state is in some doubt; see the notes after the results.", "values": {"filled_shells": {"Cs 5p": {"electrons_per_atom": 6.0, "centre_eV": -8.67, "lower_mark_eV": -9.0, "upper_mark_eV": -8.4}, "Pb 6s": {"electrons_per_atom": 1.9, "centre_eV": -7.0, "lower_mark_eV": -9.1, "upper_mark_eV": -0.9}, "Pb 6p": {"electrons_per_atom": 1.6, "centre_eV": null, "lower_mark_eV": null, "upper_mark_eV": -1.7}, "Ga 4s": {"electrons_per_atom": 1.1, "centre_eV": -7.22, "lower_mark_eV": -13.4, "upper_mark_eV": -5.5}, "Ga 4p": {"electrons_per_atom": 1.7, "centre_eV": null, "lower_mark_eV": null, "upper_mark_eV": -2.2}, "Se 4p": {"electrons_per_atom": 4.7, "centre_eV": -2.32, "lower_mark_eV": -5.3, "upper_mark_eV": -0.9}}, "shares_within_0.3_eV_of_the_valence_band_top_percent": {"Se 4p": 76, "Pb 6s": 19, "Pb 6p": 2, "Ga 4p": 1, "Ga 4s": 1, "the rest": 2}, "shares_within_0.3_eV_of_the_conduction_band_bottom_percent": {"Ga 4s": 28, "Se 4p": 26, "Ga 4p": 19, "Pb 6p": 6, "the rest": 20}, "shares_of_the_highest_filled_state_percent": {"Se 4p": 78, "Pb 6s": 20, "Ga 4p": 1, "the rest": 2}, "shares_of_the_lowest_empty_state_percent": {"Ga 4s": 34, "Ga 4p": 27, "Se 4p": 21, "Pb 6p": 7, "the rest": 11}}, "structure": {"cell": {"a": 4.176, "b": 15.897, "c": 11.739}, "sites": [["Cs", "4c", 0, 0.2683, 0.25], ["Pb", "4a", 0, 0, 0], ["Ga", "4c", 0, 0.5519, 0.25], ["Se", "4c", 0, 0.9557, 0.25], ["Se", "8f", 0, 0.3716, 0.5771]], "relaxed_in": "r²SCAN+rVV10", "starting_structure": "a calculated one from the Open Quantum Materials Database"}, "ground_state": {"method": "r²SCAN+rVV10", "program": "our DFT code", "energy_above_hull_meV_per_atom": 73, "magnetic_order": "none"}, "notes_on_the_results": {"notes": ["Part of Pb 6p lies far down, among the s bands, which pull its lower mark down to −12.4 eV, and can pull its centre too, which comes out at −3.84 eV, so neither is given as a value.", "Part of Ga 4p lies far down, among the s bands, which pull its lower mark down to −12.9 eV, and can pull its centre too, which comes out at −6.05 eV, so neither is given as a value.", "The highest energy at which Cs 5p holds most of the states is −8.36 eV, and the next band begins 0.05 eV above that.", "The remaining notes are on the crystal's structure and ground state.", "Spin–orbit coupling narrows the gap in r²SCAN+rVV10 little, if at all. In our tests on such compounds of Pb, Bi or Po, that gap was typically 20 to 30% narrower than HSE06's, which may itself be too wide."]}, "run_times": {"this_property": ["Our DFT code, r²SCAN+rVV10 single point with density of states (12 atoms, 108 k-points, 980-point k-mesh for the density of states): 53 s on 16 vCPUs (Intel Xeon)."]}}